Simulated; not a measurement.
{"formula": "NaNiO2", "space_group": "C2/m", "property": "the elastic constants, and the bulk, shear and Young's moduli", "method": {"name": "small strains, starting from the crystal as relaxed in BEEF-vdW", "program": "VASP 6.6.1", "run_in": "BEEF-vdW", "as_run": ["VASP strained the relaxed crystal, in BEEF-vdW."], "by_quantity": ["bulk modulus: BEEF-vdW, Hill's mean"], "in_general": "The cell is strained slightly along each independent direction, its atoms are relaxed, and the elastic constants are read from the stresses, in the ground state's own method and magnetic order. The moduli are Hill's means for a dense polycrystal at 0 K. They say how a perfect crystal gives at first, and nothing of when it yields or breaks. Our DFT code, VASP or ABINIT gives the forces and stresses, and our own scripts fit the constants to them. Outside our DFT code they also relax the atoms, and they correct VASP's stress for its cutoff."}, "notes": ["VASP strained the relaxed crystal, in BEEF-vdW."], "structure": {"cell": {"a": 5.524, "b": 2.873, "c": 5.652, "beta": 111.69}, "sites": [["Na", "2a", 0, 0, 0], ["Ni", "2d", 0, 0.5, 0.5], ["O", "4i", 0.2098, 0, 0.6972]], "relaxed_in": "BEEF-vdW", "starting_structure": "a measured one from the Crystallography Open Database"}, "values": {"bulk_modulus_in_GPa": 106, "shear_modulus_in_GPa": 65, "Young's_modulus_in_GPa": 162}, "notes_on_the_results": {"notes": ["Elastic constants in GPa (atoms relaxed under strains of about 1%, x along a and y in the plane of a and b): C₁₁ = 150, C₁₂ = 75.8, C₁₃ = 51.5, C₂₂ = 288, C₂₃ = 64.0, C₃₃ = 185, C₄₄ = 62.0, C₅₅ = 59.6, C₆₆ = 74.5, C₁₅ = 12.0, C₂₅ = 14.4, C₃₅ = 12.2, C₄₆ = 19.6.", "A polycrystal, by Hill's mean: bulk modulus 106 GPa, shear modulus 65.3 GPa, Young's modulus 162 GPa, Poisson's ratio 0.24."]}, "run_times": {"this_calculation": ["The learned potential PET-OMat, finite-difference Hessian to precondition DFT's relaxation, 9 runs (4 atoms): 7 to 9 s each on 4 vCPUs (AMD EPYC), summing to 77 s.", "VASP, BEEF-vdW relaxation in a fixed cell for the elastic constants, 9 runs (4 atoms, 26×26×26 k-mesh, spin-polarised): from 82 min (2 steps) to 5.0 h (3 steps) on 16 vCPUs, summing to 23 h.", "Together these used 375 vCPU-hours."]}}